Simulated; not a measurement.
{"what": "Modifying a surface, as before an etch: added I, on bare Ru(0001)", "coverage": "4 I atoms in the cell, which is 5.3 per nm², or 1/3 for each (1×1) cell of the unreconstructed face", "series": "The coverage changes, through 1, 3, 4, 6 and 9 in the cell.", "method": "Plane-wave PAW DFT in our DFT code, with a smooth cutoff centred on 570 eV, a shifted 4×4 mesh, a dipole correction, and Gaussian smearing of 0.2 eV, extrapolated to zero. Slabs and gases were relaxed in r²SCAN+rVV10. RPBE and rev-vdW-DF2 are single points on the r²SCAN+rVV10 structures and lattice, and of those only rev-vdW-DF2 has dispersion. The cell keeps the untreated lattice, so a modified layer can be strained. Energies have no zero-point, thermal or spin–orbit terms, and none is a barrier. Each slab's energy had a search for lower electronic states, spin-polarised ones included. Each gas is the lowest of a few shapes, in each functional's own lowest spin, which needn't be the measured ground state.", "starting_surface": "Ru₆₀, over 75.6 Å². The slab was cut from the bulk crystal, with 5 atomic layers. The lowest 2 are held at the bulk's places.", "search": "Basin hopping with short anneals, on the learned potentials PET-MAD-XS and PET-MAD-S (1.6), which have no spin, tried 9,926 structures, with the added atoms on the surface, in its bonds and beneath it. The lowest structures with other added elements were also tried here, first on a learned potential. The surface's own atoms could move, but none was added or lost. A structure didn't count if a molecule had come off, if two like added atoms had bonded, if one lay among the held atoms, or if it stood over 6 Å above the starting top. DFT calculated 2 of them and relaxed 2, with PET-MAD-S choosing the optimiser's steps. DFT ranked them without spin, apart from the few that had a search for lower states. The lowest in this cell needn't be the real surface's form, nor one that it can reach.", "known_errors": "This kind's check against measurements passed for structures, and missed for energies and levels. In r²SCAN+rVV10, 25 bond lengths of adatoms on metals, Si and Ge were off by a mean 1.3% (0.03 Å), and the commonest site was right in all 30 layers, though for I on Ni(100) the lowest structure was a rebuilt one, and not the measured overlayer. It overbound H, O, Cl and I on metals by a mean 12% of the bond to the free atom (0.41 eV in 14 cases, against a mark of 8%), and by 28% in the four with a halogen. On those 14, rev-vdW-DF2 erred by 12% and RPBE by 5%. They take the lowest calculated coverage, which can be below the measured one. In r²SCAN+rVV10, eight changes of a work function, ionisation energy or electron affinity were off by a mean 38% (0.51 eV, against a mark of 25%), and 11 of 12 measured signs were right. The largest error was 87% (2.6 eV), for O on diamond, where the search found a rebuilt layer that the real surface needn't have. Against nine measured enthalpies of reactions among main-group gases, the bare electronic energies were off by a mean 2% (0.16 eV) in r²SCAN+rVV10, 8% in RPBE, 5% in rev-vdW-DF2 and 2% in HSE06. Against four of tungsten's fluorides, which also lack spin–orbit coupling, r²SCAN+rVV10 overbound by a mean 7% (0.9 eV). Removal energies haven't been checked against measurements, and aren't etch rates. They can jump by several eV between coverages, with how well the hole heals. Of about 1,600 whose remaining atoms another calculation also reached, a fifth were over 10% lower with the rest in its lowest known form. RPBE's removal energies can be far below the others'. In one test each on Si, TiN and HfO₂, relaxing the slabs in RPBE at its own volume raised them by 1, 5 and 19% (up to 0.65 eV), which closed under a fifth of that difference. A second search, twice as hard and from another seed, ended over 0.05 eV a cell above or below the first in 3 of 78 plain overlayers, and in 33 of 76 rebuilt layers. Those 33 differed by a median 3% of the mean reaction energy (0.04 eV), and four by over 10%. On the same structures and one k-point, VASP differed from our DFT code by a mean 0.7% in both 173 reaction energies (0.01 eV) and 100 removal energies (0.03 eV). We relaxed two coverages of N on this face again in r²SCAN+rVV10, on a slab with two more free layers. That raised their mean energies from N₂ by 7 and 18% (0.10 and 0.03 eV), and moved their changes of the work function by under 10%.", "lowest_structure_in_r²SCAN+rVV10": "The added atoms lie on the surface, and break none of its back bonds.", "reaction_energies_eV (negative is downhill)": [{"reaction": "1/2 I₂(g) → I(surface)", "mean_from_the_starting_surface": {"r²SCAN+rVV10": -2.8, "RPBE": -1.83, "rev-vdW-DF2": -2.51}, "methods_on_its_sign": "they agree", "mean_from_3_to_4_in_the_cell": {"r²SCAN+rVV10": -2.84, "RPBE": -1.77, "rev-vdW-DF2": -2.54}}, {"reaction": "I(g) → I(surface)", "mean_from_the_starting_surface": {"r²SCAN+rVV10": -3.84, "RPBE": -2.83, "rev-vdW-DF2": -3.63}, "methods_on_its_sign": "they agree"}, {"reaction": "HI(g) → I(surface) + 1/2 H₂(g)", "mean_from_the_starting_surface": {"r²SCAN+rVV10": -2.75, "RPBE": -1.8, "rev-vdW-DF2": -2.5}, "methods_on_its_sign": "they agree"}], "taking_off_an_atom": {"about": "The energy to take one atom of the surface into the gas, alone or with ligands from within 5 Å. PET-MAD-S ranked up to 12 unlike atoms that have enough within that reach, mostly with only their own and the nearest others, and DFT relaxed what the easiest of those left behind. That had no further search, so each value is an upper bound on its reaction's energy in this cell. A lone atom was taken from a modified site. Bonds and moves are net changes, since a like atom can drop into the hole. Only these products were tried.", "from_this_surface": [{"leaves_as": "Ru(g)", "its_unpaired_electrons_in_r²SCAN+rVV10": 4, "energy_eV": {"r²SCAN+rVV10": 8.33, "RPBE": 7.22, "rev-vdW-DF2": 8.68}, "methods_on_the_sign": "they agree", "bonds_cut": {"Ru–Ru": 9, "Ru–I": 1}, "atoms_tried": 1, "largest_move_of_the_rest_Å": 0.09}, {"leaves_as": "RuI₃(g)", "its_unpaired_electrons_in_r²SCAN+rVV10": 3, "energy_eV": {"r²SCAN+rVV10": 11.31, "RPBE": 7.96, "rev-vdW-DF2": 10.82}, "methods_on_the_sign": "they agree", "bonds_cut": {"Ru–Ru": 9, "Ru–I": 8}, "its_ligands": "It had 1 of its 3 ligands, and took 2 from other atoms.", "atoms_tried": 1, "largest_move_of_the_rest_Å": 0.07, "with_the_rest_in_its_lowest_known_form": {"about": "Another calculation reached a lower structure of the remaining atoms, by taking Ru off the surface with added I (1 in the cell). Getting there from this one may take several hops, which weren't calculated.", "energy_eV": {"r²SCAN+rVV10": 11.17, "RPBE": 7.89, "rev-vdW-DF2": 10.68}}}, {"leaves_as": "RuI₄(g)", "its_unpaired_electrons_in_r²SCAN+rVV10": 0, "energy_eV": {"r²SCAN+rVV10": 12.82, "RPBE": 8.71, "rev-vdW-DF2": 11.79}, "methods_on_the_sign": "they agree", "bonds_cut": {"Ru–Ru": 9, "Ru–I": 11}, "its_ligands": "It had 1 of its 4 ligands, and took 3 from other atoms.", "atoms_tried": 1, "largest_move_of_the_rest_Å": 0.05}], "from_the_starting_surface": [{"leaves_as": "Ru(g)", "its_unpaired_electrons_in_r²SCAN+rVV10": 4, "energy_eV": {"r²SCAN+rVV10": 8.33, "RPBE": 7.4, "rev-vdW-DF2": 8.71}, "methods_on_the_sign": "they agree", "bonds_cut": {"Ru–Ru": 9}, "atoms_tried": 1, "largest_move_of_the_rest_Å": 0.05}]}, "the_modified_layer": {"about": "All in r²SCAN+rVV10, as means over each group. For the surface's own atoms, two numbers are the values before and after the modification. Bonds are judged by distance. A back bond joins two of the starting surface's atoms, other than H and terminal groups, and counts as broken once it's 25% longer or another atom has gone into it. ICOHP (more negative for a stronger covalent bond, and not a bond energy) and the bond order ICOBI come from our DFT code's own, still provisional projection, and compare only between bonds of the same elements. Bader's charges are left out where their basins are in doubt. Löwdin's depend on the projection, and show only trends.", "added_atoms": [{"atoms": "4 I, bonded to 3 Ru, in an fcc hollow", "height_over_those_Å": 2.26, "Bader_charge_e": -0.23, "Löwdin_charge_e": -0.04, "I–Ru": {"length_Å": 2.74, "ICOHP_eV": -1.75, "ICOBI": 0.31}}], "lowest_and_highest_added_atom_over_the_starting_top_Å": [2.24, 2.24], "mean_distance_to_the_nearest_like_added_atom_Å": {"I": 4.67}, "the_surface's_atoms": [{"atoms": "12 Ru, bonded to 1 I of the added atoms", "rise_Å": -0.01, "Bader_charge_e": [-0.06, 0.04], "change_of_Löwdin_charge_e": 0.04, "back_bonds_an_atom": {"before": 9.0, "kept": 9.0}, "kept_back_bonds": {"to": "Ru", "length_Å": [2.656, 2.653], "ICOHP_eV": [-1.57, -1.53], "ICOBI": [0.358, 0.337]}}], "broken_back_bonds_in_the_cell": 0}, "levels_eV": {"work_function_before_and_after": {"r²SCAN+rVV10": [5.08, 4.17], "RPBE": [4.8, 3.92], "rev-vdW-DF2": [5.23, 4.21]}, "its_change": {"r²SCAN+rVV10": -0.91, "RPBE": -0.87, "rev-vdW-DF2": -1.02}}, "other_structures": {"others_that_r²SCAN+rVV10_relaxed_to_within_0.01_to_0.2_eV_a_cell": 1, "some_with_other_sites_or_bonds (which needn't be the next lowest)": [{"r²SCAN+rVV10_energy_above_this_one_eV_a_cell": 0.19, "added_atoms": "4 I bonded to 3 Ru, in an hcp hollow. Broken bonds of the surface's own: 0."}]}, "structure": {"about": "Relaxed in r²SCAN+rVV10, in Cartesian Å, and without its 36 deepest atoms.", "cell": [[9.343, 0.0, 0.0], [-4.671, 8.091, 0.0], [0.0, 0.0, 28.0]], "added": ["I 2.34 6.74 12.69", "I 4.67 2.70 12.69", "I -2.34 6.74 12.69", "I 0.00 2.70 12.69"], "others": ["Ru 3.11 5.40 10.43", "Ru -1.56 5.40 10.43", "Ru 0.78 6.74 10.43", "Ru 3.12 2.70 10.43", "Ru 5.45 1.35 10.43", "Ru -3.89 6.74 10.43", "Ru 0.78 1.35 10.43", "Ru 0.78 4.04 10.43", "Ru -1.55 2.70 10.43", "Ru -1.56 8.09 10.43", "Ru 5.45 4.04 10.43", "Ru 3.11 8.09 10.43", "Ru -0.78 4.04 8.39", "Ru -3.11 8.09 8.39", "Ru 1.56 8.09 8.39", "Ru 3.89 4.04 8.39", "Ru -0.78 6.74 8.39", "Ru 1.56 5.39 8.39", "Ru 3.89 1.35 8.39", "Ru 3.89 6.74 8.39", "Ru -0.78 1.35 8.39", "Ru 1.56 2.70 8.39", "Ru 6.23 2.70 8.39", "Ru -3.11 5.39 8.39"]}, "run_times": ["r²SCAN+rVV10 relaxation of the starting surface in our DFT code, with other functionals' single points (60 atoms): 1,466 s on 16 vCPUs (AMD EPYC).", "r²SCAN+rVV10 relaxations of a gas in our DFT code, with other functionals' single points, 7 runs (1 to 5 atoms): 29 to 4,167 s each on 8 vCPUs (AMD EPYC, Intel Xeon).", "relaxations with the treatment undone, on the learned potential PET-MAD-S (1.6): 26 s on 32 vCPUs (AMD EPYC 9755).", "r²SCAN+rVV10 relaxations of the surfaces that products leave behind, in our DFT code, with other functionals' single points, 2 runs (59 to 60 atoms): 719 to 5,559 s each on 32 vCPUs (AMD EPYC, Intel Xeon).", "basin hopping on the learned potentials PET-MAD-XS and PET-MAD-S (1.6), 2 runs (64 atoms): 628 to 639 s each on 16 vCPUs (AMD EPYC, Intel Xeon).", "r²SCAN+rVV10 relaxations of a coverage's candidates in our DFT code, with other functionals' single points (64 atoms): 1,402 s on 32 vCPUs (AMD EPYC).", "relaxations with a learned potential, and not DFT (64 atoms): 1 s on one shared H100."]}